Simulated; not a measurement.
{"film": "amorphous SnO₂", "gas": "N₂", "method": "Plane-wave PAW DFT in VASP 6.6.1, at Γ, in fixed periodic cells with one neutral molecule or atom of the gas. The learned potential PET-MAD-S 1.6, with D3, proposed the sites and paths, and chose the optimiser's steps. Any structure here was then relaxed on r²SCAN+rVV10's own forces, with a cutoff of 400 eV and VASP's standard PAW datasets for most non-metals. Those settings also gave the vibrations, and leave multiple bonds such as N₂'s about 1% too long. Energies are single points at those structures, with more accurate datasets and a cutoff of 600 eV, in r²SCAN+rVV10, rev-vdW-DF2, PBE0-D3(BJ) and r²SCAN. The last lacks long-range dispersion, and any of them may prefer another site or path than the first's. Spin is assumed to be absent. Energies have no zero-point or thermal term, unless they say so.", "cells": "The film is modelled by 6 periodic cells, with no surface, which were chosen from 8 for a low energy and a wide gap. First the learned potential PET-MAD-S 1.6 quenched them from the melt at a median of about 60 K/ps, with springs to keep hot anions from pairing. r²SCAN, in an earlier build of our DFT code, then aged each by keeping whichever of over 100 local disturbances lowered it, and r²SCAN+rVV10 relaxed it to zero stress. This case tried 5 of them, with their atoms relaxed again in VASP.", "check_against_measurements": "This case has no verdict of its own. r²SCAN+rVV10's medians, with zero-point energy, were compared with measurements by marks that were set beforehand. Plain, melt-quenched amorphous SiO₂ passes, against silica glass. For He, Ne, H₂, O₂, Ar and N₂ the barriers to diffusion are off by 0.11 eV (14%) on average, and the permeabilities, at 200 to 1,000 °C, by a factor of 5. With Kr too, the permeabilities' activation energies are off by 0.16 eV (19%). Ar's barriers are too high, and O₂'s and N₂'s too low. SiO₂ of ordinary density that was built by bond switching is too open: its permeabilities are about 30 times too high, and their activation energies just miss their mark of 25%. A looser set of four barriers to diffusion, whose real films may differ from these cells, is off by 44%, and misses its mark of 35%. He's in amorphous ZrSiO₄ is within 1%, and water's is too low by under 10% in SiO₂ and by about a quarter in porous SiCOH, but H₂'s in hydrogenated carbon is six times too high. Against membranes that probably have pores or defects, with no mark, the activation energies of He and H₂ in SiC:H are six to eight times too high, and in the most methylated SiCOH, He's is about 20% too high and CO₂'s a third of the measured one. So a deposited film may pass a gas far more easily than these cells do.", "known_errors": "These are of the barrier to permeation in r²SCAN+rVV10, with percentages of the values' mean size. A case's cells scatter by 0.42 eV (37%) on average, as a standard deviation, so a median of five is itself rough. In cells of 22 films, nearly all of light elements, eight k-points or single points in a second code (our DFT code) each moved it by under 0.01 eV (under 1%) on average. Relaxing at the final settings moved it by 0.02 eV (1%), mostly through one cell that fell by a fifth. In the learned potential, eight copies of the cell with one molecule lowered it by 0.04 eV (3%) on average, and by up to 0.12 eV, in the 20 that converged. A harder search from another seed gave the same value, to 0.03 eV, in 24 of 28 cells, a lower one in two, a higher one in one, and no path in one. ", "film_alone": {"atoms_in_a_cell": {"O": 70, "Sn": 35}, "density_g_per_cm3": 6.69, "median_gap_at_Γ_eV": {"r²SCAN+rVV10": 1.2, "rev-vdW-DF2": 0.68, "PBE0-D3(BJ)": 2.98, "r²SCAN": 1.22}}, "definitions": "A cell's path is the lowest that was found on which the gas can go on without end, in any one direction, through the periodic film. A window is a narrow place between two voids, and a top is a maximum of the energy along a path. The barrier to permeation is the highest top's energy minus the free gas's, and is negative where the whole path lies below that. The barrier to diffusion is that top's energy minus the cell's lowest site's, for a gas that has come to equilibrium among the sites. The gas has to stay whole, with no new covalent bond, though it may bind to a metal's ion, and H₂O, NH₃, HF and H₂ to any cation. Nothing here includes pinholes, cracks, grain boundaries, pores wider than a cell or transport after a reaction, any of which can carry far more in a real film. The potential searched the windows, dropping any hop in which the gas reacts, and it alone shows that a path joins up. DFT converged those of its tops that could be the highest, and their rivals, and then relaxed to both sides of the highest. A ring is a loop of the film's bonds at that top. The gas is followed in straight lines from the top to the minima on both sides, and may cross the smallest ring well before or after the top, which counts only if that ring is still whole. A larger ring is also named if one was found around the gas at the top. A top's lowest vibration is taken for the one along the path, and is left out. The gas's vibrations are harmonic, with the film held. One whose force constant is negative or under 0.05 eV/Å² is listed as soft, and is raised to that wherever it's used. The film's strain energy is that of its atoms as they stand, with the gas taken away, minus the relaxed film's. Two of the film's atoms count as bonded up to 0.33 Å beyond their covalent radii's sum, but not a metal to a metal, Si or Ge, nor two cations that only share an edge. A bond is listed as broken or made only if their distance also changes by more than 0.5 Å.", "cells_with_a_value": 5, "doubts": ["Some of these results are doubtful; see the notes after them."], "median_barrier_to_permeation_eV": {"r²SCAN+rVV10": 4.81, "rev-vdW-DF2": 4.9, "PBE0-D3(BJ)": 4.85, "r²SCAN": 5.19}, "methods_with_dispersion_agree_on_that": {"on_the_sign": true, "spread_eV": 0.09, "as_a_percent_of_r²SCAN+rVV10's": 2}, "median_barrier_to_diffusion_eV": {"r²SCAN+rVV10": 3.14, "rev-vdW-DF2": 2.96, "PBE0-D3(BJ)": 3.07, "r²SCAN": 3.13}, "r²SCAN+rVV10's_medians_with_the_gas's_zero-point_energy_eV": {"permeation": 4.89, "diffusion": 3.13}, "rough_permeability": {"about": "By transition-state theory at each cell's highest top alone: (kT/h) × (q_top/q_gas) × exp(−E/kT) × L²/(3V) ÷ RT. E is the barrier to permeation with no zero-point energy, L the path's repeat and V the cell's volume. q_top is the partition function of the gas's vibrations there, less the lowest, and q_gas the free ideal gas's in a unit volume, both from the bottoms of their wells. Every method takes r²SCAN+rVV10's vibrations. For a dilute gas, the flux through a film is this times the difference in pressure, divided by the thickness. It leaves out other paths and tops, tunnelling, the film's own motion and any change in the film on heating. It's therefore uncertain by a power of ten at best, and by many where the barrier is high, the film is cold or the cells differ.", "median_log10_of_mol_per_m_s_Pa": {"25 °C": {"r²SCAN+rVV10": -98.2, "rev-vdW-DF2": -99.8, "PBE0-D3(BJ)": -98.9, "r²SCAN": -104.6}, "200 °C": {"r²SCAN+rVV10": -67.7, "rev-vdW-DF2": -68.8, "PBE0-D3(BJ)": -68.2, "r²SCAN": -71.8}, "400 °C": {"r²SCAN+rVV10": -52.3, "rev-vdW-DF2": -53.0, "PBE0-D3(BJ)": -52.6, "r²SCAN": -55.1}}, "r²SCAN+rVV10's_in_each_cell": {"25 °C": [-100.4, -106.6, -77.3, -98.2, -84.1], "200 °C": [-69.1, -73.1, -54.5, -67.7, -58.8], "400 °C": [-53.1, -56.0, -43.0, -52.3, -45.9]}}, "by_cell": {"cell 1": {"search": "The potential tried 72 windows and relaxed 86 hops among 55 sites, in 59,163 force calls. The path repeats after 10.6 Å. DFT was run at 3 of its 15 tops, and at 4 of rival paths.", "highest_top": {"energy_above_the_free_gas_eV": {"r²SCAN+rVV10": 4.95, "rev-vdW-DF2": 4.94, "PBE0-D3(BJ)": 5.19, "r²SCAN": 5.36}, "r²SCAN+rVV10": {"it_is": "a converged saddle", "zero-point_energy_above_the_free_gas's_eV": 0.07, "gas's_wavenumbers_per_cm": [190, 240, 350, 440, 2370], "gas's_bonds_Å": [1.119], "nearest_contacts_Å": "N···O 2.25, N···O 2.33, N···O 2.37, N···Sn 2.42, N···O 2.44, N···Sn 2.44", "gas's_Bader_charge": -0.15, "from_its_centre_to_the_untouched_film's_nearest_atom_Å": 1.75, "film's_largest_move_Å": "Sn 0.58", "film's_strain_energy_eV": 2.18, "film's_bonds_changed": {"broken": {"Sn–O": 1}}, "gas's_atoms_from_its_centre_Å": "N -0.17 -0.53 -0.09; N 0.17 0.53 0.09", "film's_atoms_within_4_Å_of_that_centre": "O -1.23 0.49 1.85; O -0.03 -0.21 -2.39; O 1.78 -0.98 1.36; Sn 1.80 -0.73 -1.51; O -1.80 1.51 -0.80; O 2.51 0.93 -0.44; Sn -1.13 2.35 1.01; Sn 0.33 -0.87 2.75; O 1.17 -2.63 -0.99; Sn -1.84 -1.25 -2.23; Sn -2.85 -0.74 1.43; O -3.20 -0.71 -0.60; O -1.32 -2.10 2.34; Sn 2.94 0.73 1.61; O -1.83 -2.88 -1.02; Sn -1.28 1.85 -2.78; O 0.41 3.50 0.97; O 1.75 0.69 3.26; O 0.05 3.13 -2.13; O 3.49 -1.61 -0.72"}}, "barrier_to_diffusion_eV": {"r²SCAN+rVV10": 3.43, "rev-vdW-DF2": 2.96, "PBE0-D3(BJ)": 3.77, "r²SCAN": 3.47}, "the_step_across_that_top_in_r²SCAN+rVV10": {"gas's_move_Å": 5.9, "film's_largest_move_Å": 1.5, "smallest_ring_found_that_the_gas_passes_through": "Sn₅O₅", "top_above_the_minima_on_its_two_sides,_at_the_relaxations'_settings_eV": [2.29, 3.45]}}, "cell 2": {"search": "The potential tried 70 windows and relaxed 132 hops among 68 sites, in 76,490 force calls. The path repeats after 10.7 Å. DFT was run at 4 of its 9 tops, and at 0 of rival paths.", "highest_top": {"energy_above_the_free_gas_eV": {"r²SCAN+rVV10": 5.31, "rev-vdW-DF2": 5.42, "PBE0-D3(BJ)": 5.34, "r²SCAN": 5.7}, "r²SCAN+rVV10": {"it_is": "a converged saddle", "zero-point_energy_above_the_free_gas's_eV": 0.07, "gas's_wavenumbers_per_cm": [260, 300, 390, 420, 2340], "gas's_bonds_Å": [1.122], "nearest_contacts_Å": "N···O 2.26, N···O 2.31, N···Sn 2.34, N···O 2.40, N···O 2.40, N···O 2.44", "gas's_Bader_charge": -0.15, "from_its_centre_to_the_untouched_film's_nearest_atom_Å": 1.32, "film's_largest_move_Å": "O 1.49", "film's_strain_energy_eV": 3.2, "part_of_that_which_stays_once_the_film_is_relaxed_without_the_gas_eV": 0.1, "film's_bonds_changed": {"broken": {"Sn–O": 4}, "made": {"Sn–O": 2}}, "gas's_atoms_from_its_centre_Å": "N 0.38 0.25 0.33; N -0.38 -0.25 -0.33", "film's_atoms_within_4_Å_of_that_centre": "O 1.32 -0.71 -1.83; O 0.23 -2.16 1.05; O -0.89 0.53 2.18; O -0.52 1.58 -1.88; Sn 2.35 -0.98 0.03; O -2.61 0.62 -0.43; Sn -1.81 1.84 0.94; O 2.82 0.87 -0.96; Sn 1.28 1.28 -2.53; O 1.28 2.78 0.62; Sn -0.93 -1.40 2.77; Sn -2.22 0.74 -2.34; O 2.95 0.33 1.64; O -1.67 -1.10 -2.91; O -0.47 -3.05 -1.73; Sn -1.29 -3.31 0.13; O -1.13 3.48 -0.32; O 2.20 -2.93 -0.79; Sn 1.26 -2.51 -2.59; Sn 3.14 2.10 0.71; O -3.12 -2.19 -0.47; O -2.23 -2.61 1.83; O 2.79 -2.19 1.64; O -3.44 0.76 1.78"}}, "barrier_to_diffusion_eV": {"r²SCAN+rVV10": 3.14, "rev-vdW-DF2": 3.08, "PBE0-D3(BJ)": 3.07, "r²SCAN": 3.13}, "the_step_across_that_top_in_r²SCAN+rVV10": {"gas's_move_Å": 2.4, "film's_largest_move_Å": 1.5, "smallest_ring_found_that_the_gas_passes_through": "Sn₆O₆", "top_above_the_minima_on_its_two_sides,_at_the_relaxations'_settings_eV": [0.84, 1.17]}}, "cell 3": {"search": "The potential tried 71 windows and relaxed 23 hops among 35 sites, in 22,720 force calls. The path repeats after 11.1 Å. DFT was run at 3 of its 4 tops, and at 1 of rival paths. It found a dip beside the highest, and so searched on beyond that.", "highest_top": {"energy_above_the_free_gas_eV": {"r²SCAN+rVV10": 3.58, "rev-vdW-DF2": 3.64, "PBE0-D3(BJ)": 3.73, "r²SCAN": 3.96}, "r²SCAN+rVV10": {"it_is": "the highest of a few structures that were relaxed across the path, as no saddle converged near the proposed one", "zero-point_energy_above_the_free_gas's_eV": 0.07, "gas's_wavenumbers_per_cm": [240, 300, 380, 390, 2360], "gas's_bonds_Å": [1.121], "nearest_contacts_Å": "N···O 2.26, N···O 2.28, N···O 2.40, N···O 2.47, N···O 2.47, N···O 2.69", "gas's_Bader_charge": -0.19, "from_its_centre_to_the_untouched_film's_nearest_atom_Å": 1.64, "film's_largest_move_Å": "O 0.73", "film's_strain_energy_eV": 1.54, "film's_bonds_changed": "none", "gas's_atoms_from_its_centre_Å": "N 0.34 0.16 0.42; N -0.34 -0.16 -0.42", "film's_atoms_within_4_Å_of_that_centre": "O -2.13 -0.25 1.00; O 0.20 1.28 -2.08; O -0.01 -2.59 -0.22; O -0.40 2.46 0.88; O 2.67 -0.29 0.04; Sn -1.21 -2.03 1.47; O 1.50 -0.88 -2.24; Sn 2.17 1.09 -1.54; O 0.32 -1.40 2.67; Sn -1.99 1.53 1.71; Sn 2.03 -2.21 -0.77; Sn 2.27 -0.72 2.15; Sn -0.39 3.01 -1.14; Sn -0.14 -0.53 -3.29; O 2.14 1.20 2.48; O 1.70 3.01 -0.76; O -1.72 -1.64 -2.64; O -0.72 1.45 3.26; O -2.56 -2.66 0.01; O 2.67 -2.52 1.20; Sn 0.88 2.60 2.83; Sn -1.50 -3.32 -1.52"}}, "barrier_to_diffusion_eV": {"r²SCAN+rVV10": 2.69, "rev-vdW-DF2": 2.61, "PBE0-D3(BJ)": 2.67, "r²SCAN": 2.69}}, "cell 4": {"search": "The potential tried 72 windows and relaxed 115 hops among 65 sites, in 71,116 force calls. The path repeats after 11.4 Å. DFT was run at 1 of its 9 tops, and at 4 of rival paths.", "highest_top": {"energy_above_the_free_gas_eV": {"r²SCAN+rVV10": 4.81, "rev-vdW-DF2": 4.9, "PBE0-D3(BJ)": 4.85, "r²SCAN": 5.19}, "r²SCAN+rVV10": {"it_is": "a converged saddle", "zero-point_energy_above_the_free_gas's_eV": 0.08, "gas's_wavenumbers_per_cm": [250, 350, 370, 430, 2360], "gas's_bonds_Å": [1.121], "nearest_contacts_Å": "N···O 2.17, N···O 2.22, N···Sn 2.34, N···O 2.37, N···O 2.46, N···O 2.58", "gas's_Bader_charge": -0.15, "from_its_centre_to_the_untouched_film's_nearest_atom_Å": 1.28, "film's_largest_move_Å": "Sn 1.34", "film's_strain_energy_eV": 2.95, "film's_bonds_changed": {"broken": {"Sn–O": 2}, "made": {"Sn–O": 2}}, "gas's_atoms_from_its_centre_Å": "N 0.13 0.40 0.37; N -0.13 -0.40 -0.37", "film's_atoms_within_4_Å_of_that_centre": "O 1.65 1.48 -0.76; O -2.15 0.16 0.98; O -1.54 0.47 -1.85; Sn -0.67 -0.61 2.31; O 1.97 -1.68 -0.15; O -0.59 -2.33 1.37; Sn 2.65 -0.15 -1.10; O 0.99 -0.26 -2.69; Sn 0.49 -2.97 -0.25; O -1.28 -2.68 -1.12; O 1.48 -0.58 2.82; O -0.41 1.21 3.00; O -0.06 3.26 0.85; Sn -0.40 1.03 -3.29; Sn -3.20 1.12 -1.08; Sn 1.85 3.15 0.19"}}, "barrier_to_diffusion_eV": {"r²SCAN+rVV10": 2.84, "rev-vdW-DF2": 2.72, "PBE0-D3(BJ)": 2.8, "r²SCAN": 2.84}, "the_step_across_that_top_in_r²SCAN+rVV10": {"gas's_move_Å": 2.6, "film's_largest_move_Å": 2.0, "smallest_ring_found_that_the_gas_passes_through": "Sn₅O₅", "larger_ring_found_around_the_gas_at_the_top": "Sn₆O₆", "top_above_the_minima_on_its_two_sides,_at_the_relaxations'_settings_eV": [2.3, 0.86]}}, "cell 5": {"search": "The potential tried 72 windows and relaxed 48 hops among 44 sites, in 41,459 force calls. The path repeats after 11.0 Å. DFT was run at 6 of its 11 tops, and at 0 of rival paths.", "highest_top": {"energy_above_the_free_gas_eV": {"r²SCAN+rVV10": 4.0, "rev-vdW-DF2": 4.18, "PBE0-D3(BJ)": 4.07, "r²SCAN": 4.37}, "r²SCAN+rVV10": {"it_is": "a converged saddle", "zero-point_energy_above_the_free_gas's_eV": 0.06, "gas's_wavenumbers_per_cm": [200, 280, 300, 360, 2360], "gas's_bonds_Å": [1.121], "nearest_contacts_Å": "N···O 2.26, N···O 2.31, N···O 2.49, N···O 2.53, N···Sn 2.65, N···O 2.75", "gas's_Bader_charge": -0.11, "from_its_centre_to_the_untouched_film's_nearest_atom_Å": 1.64, "film's_largest_move_Å": "Sn 1.87", "film's_strain_energy_eV": 2.85, "part_of_that_which_stays_once_the_film_is_relaxed_without_the_gas_eV": 1.06, "film's_bonds_changed": {"broken": {"Sn–O": 4}, "made": {"Sn–O": 3}}, "gas's_atoms_from_its_centre_Å": "N -0.27 0.43 -0.24; N 0.27 -0.43 0.24", "film's_atoms_within_4_Å_of_that_centre": "O -1.07 -0.25 2.05; O 1.56 1.79 -0.60; Sn 1.75 0.30 -1.96; O 0.99 -1.84 -1.68; O -1.22 -0.57 -2.37; O -2.91 -0.24 0.06; O 3.05 -0.80 -0.75; Sn -2.68 1.01 1.67; Sn -0.89 -2.53 -1.97; Sn 0.18 0.65 3.33; O 1.41 1.91 2.44; O -1.75 -2.96 -0.01; Sn -2.32 -1.91 1.72; O 0.54 1.24 -3.32; Sn 2.42 -2.67 -0.38; O -2.44 2.74 0.78; O 0.86 -3.63 0.59; O 1.38 -0.95 3.42; Sn -3.28 -0.31 -1.92; Sn 2.22 3.13 0.71"}}, "barrier_to_diffusion_eV": {"r²SCAN+rVV10": 4.06, "rev-vdW-DF2": 4.07, "PBE0-D3(BJ)": 4.1, "r²SCAN": 4.07}, "the_step_across_that_top_in_r²SCAN+rVV10": {"gas's_move_Å": 5.4, "film's_largest_move_Å": 1.4, "smallest_ring_found_that_the_gas_passes_through": "Sn₅O₅", "top_above_the_minima_on_its_two_sides,_at_the_relaxations'_settings_eV": [3.04, 0.63]}}}, "notes_on_the_results": {"doubts": ["The gas broke up or bonded to the film in 89 of the learned potential's 1268 relaxations to a site. Those runs are left out. Many starts force it into tight places, so that share isn't a likelihood. Such a reaction could hold it more tightly, or carry it through in another form. A path also has to go round any hop in which it reacts, which can make the barrier far higher.", "The search in cell 2 stopped at its limit, so a lower path is more likely to have been missed there.", "The relaxations from the two sides of cell 3's highest top ended in about the same place, so DFT hasn't shown what it joins.", "The search in cell 4 stopped at its limit, so a lower path is more likely to have been missed there."]}, "run_times": ["r²SCAN+rVV10 relaxation and vibrations of the free gas, in VASP (2 atoms): 443 s on 16 vCPUs (Intel Xeon).", "single points in r²SCAN+rVV10, then rev-vdW-DF2, then r²SCAN, then PBE0-D3(BJ), in VASP, 16 runs (2 to 107 atoms): 156 to 12,977 s each on 16 vCPUs (AMD EPYC, Intel Xeon).", "r²SCAN+rVV10 relaxation of the film alone, in VASP, 13 runs (105 atoms): 371 to 2,879 s each on 16 vCPUs (AMD EPYC, Intel Xeon).", "the search for sites and paths with the learned potential PET-MAD-S 1.6, 5 runs (107 atoms): 2,772 to 10,028 s each on 16 vCPUs (AMD EPYC, Intel Xeon).", "r²SCAN+rVV10 relaxation of the gas at a site, in VASP, 12 runs (107 atoms): 449 to 1,100 s each on 16 vCPUs (AMD EPYC, Intel Xeon).", "r²SCAN+rVV10 search for the saddle at a top, in VASP, 27 runs (107 atoms): 885 to 5,551 s each on 16 vCPUs (AMD EPYC, Intel Xeon).", "r²SCAN+rVV10 relaxations from both sides of the highest top, in VASP, 5 runs (107 atoms): 2,510 to 8,682 s each on 16 vCPUs (AMD EPYC, Intel Xeon).", "single points in r²SCAN+rVV10, in VASP, 10 runs (105 atoms): 526 to 1,430 s each on 16 vCPUs (AMD EPYC, Intel Xeon).", "r²SCAN+rVV10 vibrations of the gas in the held film, in VASP, 10 runs (107 atoms): 1,727 to 3,651 s each on 16 vCPUs (AMD EPYC, Intel Xeon)."]}